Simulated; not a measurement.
{"formula": "TaRh3", "space_group": "Pm-3m", "property": "relaxed structure and ground state", "method": {"name": "BEEF-vdW", "program": "VASP 6.6.1", "in_general": "The crystal is relaxed with density functional theory in VASP, a plane-wave PAW code, using BEEF-vdW, a nonlocal van der Waals functional that was trained on molecules, solids and surfaces, with spin. DFT starts from a learned potential's guess (PET-MAD or PET-OMat) where that lies near the starting structure, and from the starting structure too where the guess goes far. A few collinear magnetic orders are tried wherever a moment survives, and the relaxation keeps the starting symmetry unless such an order lowers it. All this is at 0 K, for perfectly ordered crystals, without zero-point energy, spin–orbit coupling or a Hubbard U. VASP gives the energies, forces and stresses, and our own optimiser moves the atoms and the cell, with the stress corrected for the finite cutoff."}, "values": {"volume_Å3_per_atom": 14.9, "density_g_per_cm3": 13.64, "formation_energy_eV_per_atom": -0.594, "band_gap_eV": 0.0, "magnetic_order": "none"}, "structure": {"cell": {"a": 3.907}, "sites": [["Ta", "1a", 0, 0, 0], ["Rh", "3c", 0, 0.5, 0.5]], "relaxed_in": "BEEF-vdW", "starting_structure": "a measured one from the Crystallography Open Database", "before_relaxation": {"space_group": "Pm-3m", "cell": {"a": 3.86}, "sites": [["Ta", "1a", 0, 0, 0], ["Rh", "3c", 0, 0.5, 0.5]]}}, "measured": ["Measured at an unlisted temperature: a = 3.860 Å (Transactions of the American Institute of Mining, Metallurgical and Petroleum Engineers 215, 976, 1959; COD 1537859). The relaxed volume is 3.7% larger."], "notes_on_the_results": {"notes": ["Relaxed TaRh₃: space group Pm-3m, 4 atoms in the primitive cell, 14.90 Å³ per atom, 13.64 g/cm³", "Neighbours: Ta has 12 Rh at 2.76 Å [cuboctahedron]. Rh has 4 Ta at 2.76 Å and 8 Rh at 2.76 Å [cuboctahedron]. The shortest Ta–Ta distance is 3.91 Å.", "Formation energy: −0.594 eV per atom, from bcc Ta (space group Im-3m) and fcc Rh (space group Fm-3m).", "Magnetism: no moments. No lower state came from starting with parallel spins.", "Band gap (BEEF-vdW): none, so it is a metal. The density of states at the Fermi level, averaged over about 0.1 eV, is 0.55 per eV per atom."]}, "run_times": {"this_calculation": ["VASP, BEEF-vdW single point, 3 runs (4 atoms, light settings): from 26 s (5×5×5 k-mesh, spin-polarised) to 46 s (500 k-points, spin-polarised) on 16 vCPUs (AMD EPYC), summing to 99 s.", "The learned potential PET-OMat, finite-difference Hessian to precondition DFT's relaxation, 2 runs (4 atoms): 6 to 8 s each on 4 vCPUs (AMD EPYC).", "VASP, BEEF-vdW relaxation, 2 runs (4 atoms, 3 steps): 46 s (500 k-points) and 2.2 min (2,048 k-points) on 16 vCPUs.", "VASP, BEEF-vdW single point with band energies (4 atoms, 686 k-points, bands at 85 k-points): 31 s on 16 vCPUs (Intel Xeon).", "Together these used 83 vCPU-minutes."]}}